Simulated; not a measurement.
{"formula": "ZnAs2O4", "space_group": "P2_1/c", "property": "spin–orbit splittings at the band edges", "method": {"name": "r²SCAN with spin–orbit coupling", "program": "dft", "known_error": "In our tests on 11 semiconductors with no atom heavier than tellurium, r²SCAN's split-off energies were typically 5% under the measured ones (in Carrier and Wei, arXiv:cond-mat/0403409), while its gaps are usually too narrow, and its spin splittings have had only one test against measurement (Sakano et al., arXiv:1205.3005)."}, "notes": ["The bands, and so the gap, were made self-consistent with spin–orbit coupling, with no atom moved.", "The crystal has an inversion, which with time reversal keeps every level twofold, so no band's spins are split.", "Coordinates of k are in the reciprocal axes of the conventional cell.", "The remaining notes are on the crystal's structure and ground state.", "The gap in r²SCAN+rVV10 is typically 20 to 30% too narrow, by our tests."], "structure": {"cell": {"a": 4.532, "b": 4.989, "c": 17.471, "beta": 91.06}, "sites": [["Zn", "4e", 0.2452, 0.0121, 0.2487], ["As", "4e", 0.0094, 0.7266, 0.0906], ["As", "4e", 0.4926, 0.7175, 0.9068], ["O", "4e", 0.0093, 0.2347, 0.8091], ["O", "4e", 0.1097, 0.6205, 0.9117], ["O", "4e", 0.3915, 0.6295, 0.0836], ["O", "4e", 0.496, 0.2373, 0.6936]], "relaxed_in": "r²SCAN+rVV10", "starting_structure": "a measured one from the Crystallography Open Database"}, "values": {"r²SCAN_gap_without_the_coupling_eV": 3.98, "r²SCAN_gap_with_the_coupling_eV": 3.97, "valence_top_at": "Γ", "conduction_bottom_at": "near k = (0.37, 0.46, −0.14)", "valence_spin_splitting_meV": 0, "valence_spin_splitting_coefficient_α_eV_Å": 0, "conduction_spin_splitting_meV": 0, "conduction_spin_splitting_coefficient_α_eV_Å": 0}, "ground_state": {"method": "r²SCAN+rVV10", "program": "dft", "energy_above_hull_meV_per_atom": 0, "magnetic_order": "none"}, "notes_on_the_results": {"notes": ["Without the coupling, neither edge is a threefold level that lies clear of the other bands, so no split-off energy is given.", "The remaining notes are on the crystal's structure and ground state.", "An estimate puts this formula's other structure higher. It rests on a stored DFT result in the DFT code's r²SCAN+D4, shifted by a fit to the scale of the DFT code's r²SCAN+rVV10. Only the shift depends on a structure that a learned potential relaxed."]}, "run_times": {"this_property": ["r²SCAN single point (28 atoms, 24 k-points): 17 s on 4 vCPUs (AMD EPYC).", "r²SCAN single point (28 atoms, 96 k-points): 15 s on 16 vCPUs (AMD EPYC).", "r²SCAN single point with band energies, 3 runs (28 atoms, 24 k-points): from 13 s (bands at 51 k-points) to 25 s (bands at 63 k-points) on 16 vCPUs, summing to 52 s.", "r²SCAN+SOC single point with band energies (28 atoms, 24 k-points, with a search for the band edges over many further k-points): 35 min on 16 vCPUs (AMD EPYC).", "Together these used 9.6 vCPU-hours."]}}